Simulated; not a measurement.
{"formula": "RbNdSe2", "space_group": "R-3m", "property": "refractive index and optical absorption", "method": {"name": "r²SCAN+rVV10 by independent particles, moved to HSE06's gap, without excitons, local fields, phonons or spin–orbit coupling", "program": "our DFT code"}, "notes": ["The 4f electrons of Nd are held in the core, so every transition from or to them is missing, and the real crystal can absorb light below these onsets.", "The onsets share the error of HSE06's gap. In our tests on six semiconductors with 4f electrons in the core, HSE06's gap was narrower than the measured one, mostly an edge of absorption, by 0.35 eV on average and by up to 0.6.", "Coordinates of k are in the reciprocal axes of the conventional cell.", "The remaining notes are on the crystal's structure and ground state.", "Nd is calculated as trivalent, with its 4f electrons held in the core, so their moment and levels are left out. Its PAW file is pslibrary's, regenerated with an added f projector that was set by agreement with VASP.", "The gap in r²SCAN+rVV10 is usually too narrow, but the 4f levels that are left out, above all Pr's and Tb's, can really lie inside a wide gap, and make the real one narrower still."], "structure": {"cell": {"a": 4.335, "c": 23.738}, "sites": [["Rb", "3a", 0, 0, 0], ["Nd", "3b", 0, 0, 0.5], ["Se", "6c", 0, 0, 0.2346]], "relaxed_in": "r²SCAN+rVV10", "starting_structure": "a measured one from the Crystallography Open Database"}, "values": {"refractive_index_at_long_wavelengths": 2.27, "electronic_permittivity": 5.15, "refractive_index_at_589_nm": 2.42, "refractive_index_at_589_nm_by_polarisation": {"across c": 2.48, "along c": 2.31}, "birefringence_at_long_wavelengths": 0.121, "birefringence_at_589_nm": 0.169, "abbe_number": 10, "onset_of_direct_absorption_at_1_per_μm_eV": 3.26, "onset_above_band_gap_eV": 0.61, "onset_of_direct_absorption_at_10_per_μm_eV": 3.37, "direct_absorption_at_589_nm_per_μm": 0, "efficiency_of_an_ideal_solar_cell_0.5_μm_thick_by_direct_absorption_percent": 1.9}, "ground_state": {"method": "r²SCAN+rVV10", "program": "our DFT code", "energy_above_hull_meV_per_atom": 0, "magnetic_order_without_4f_moments": "none"}, "notes_on_the_results": {"notes": ["Every transition is moved up by 0.54 eV, which makes the least direct gap 3.26 eV, as in HSE06. The band gap in HSE06 is 2.65 eV, and without phonons nothing is absorbed between the two.", "The transition across r²SCAN+rVV10's least direct gap, at the zone-boundary point k = (0, 0.5, 1), is allowed: its Kane energy 2|p|²/m is 1.89 eV, as a mean over polarisations (2.8 across c and 0.00 along c). Another strong transition lies only 0.06 eV higher, and isn't counted.", "The polarisations' onsets lie close together: their spread, from where one reaches 1 per μm to where all do, is 0.05 eV.", "Up to 10 eV, the mean ε₂, smoothed, has peaks of 7.9 at 3.9 eV and 9.0 at 6.6 eV.", "Sunlight (AM1.5G) offers 4.5 mA/cm² above the band gap of 2.65 eV, of which a film 500 nm thick on a mirror, with no reflection at its front, absorbs 0.9 by direct transitions. With only the radiative loss of a perfect absorber with that gap, a film's efficiency would be 1.9%. With so indirect a gap a real film also absorbs with a phonon's help, as silicon does, and could be far more efficient."], "on_the_method": {"known_error": "We have no test with 4f electrons held in the core, and in our tests on 54 other crystals with direct gaps over 1.2 eV, it missed the refractive index measured below the gap by 3% on average."}}, "run_times": {"this_property": ["Our DFT code, HSE06 single point with band energies (4 atoms, 81 k-points, bands at 3 k-points): 34 s on 16 vCPUs (AMD EPYC).", "Our DFT code, r²SCAN+rVV10 single point with independent-particle optics, 2 runs (4 atoms, 196 k-points): 11 s (1 k-point for the optics, 15 empty bands) and 1.9 min (28 empty bands) on 4 vCPUs (AMD EPYC).", "Together these used 18 vCPU-minutes."]}}